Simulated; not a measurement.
{"formula": "RbPbAs", "space_group": "P6_3mc", "property": "effective masses", "method": {"name": "r²SCAN+rVV10 without spin–orbit coupling or phonons, as the bare bands' conductivity masses, averaged over each edge's carriers at 300 K", "program": "The DFT code and BoltzTraP2 26.3.1"}, "notes": ["A carrier's mass is the harmonic mean over directions.", "The distance to the next band is the least at one k-point, among the states within 0.1 eV of the edge.", "Spin–orbit coupling on its heavy atoms can change the masses markedly.", "Coordinates of k are in the reciprocal axes of the conventional cell.", "The remaining notes are on the crystal's structure and ground state.", "The ground state's two gaps alone don't show whether spin–orbit coupling has inverted the bands.", "Without spin–orbit coupling, the gap in r²SCAN+rVV10 of a compound of Pb, Bi or Po can be far wider than the real one, as it is in PbTe and Bi₂Te₃.", "With spin–orbit coupling a gap in r²SCAN+rVV10 is usually too narrow, unless the bands are inverted, so it needn't be nearer the real one than the gap without."], "caution": "Some of these results are doubtful; see the notes after them.", "values": {"electron_mass_mₑ": 0.3, "electron_masses_by_direction_mₑ": {"in the ab plane": 0.25, "along c": 0.53}, "electron_density_of_states_mass_mₑ": 0.32, "effective_density_of_conduction_states_at_300_K_per_cm3": 4.6e+18, "conduction_bottom_at": "Γ", "distance_to_the_next_conduction_band_eV": 0.23, "hole_mass_mₑ": 0.45, "hole_masses_by_direction_mₑ": {"in the ab plane": 0.61, "along c": 0.29}, "hole_density_of_states_mass_mₑ": 1.5, "effective_density_of_valence_states_at_300_K_per_cm3": 4.5e+19, "valence_top_at": "near k = (0.05, 0.05, 0)", "distance_to_the_next_valence_band_eV": 0.55}, "structure": {"cell": {"a": 4.307, "c": 12.937}, "sites": [["Rb", "2b", "1/3", "2/3", 0], ["Pb", "2a", 0, 0, 0.2221], ["As", "2b", "1/3", "2/3", 0.3256]], "relaxed_in": "r²SCAN+rVV10", "starting_structure": "a calculated one, made by putting other elements into a structure from the Materials Project or the Crystallography Open Database and relaxing it with the learned potential PET-OMat"}, "ground_state": {"method": "r²SCAN+rVV10", "program": "dft", "energy_above_hull_meV_per_atom": 0, "magnetic_order": "none"}, "notes_on_the_results": {"notes": ["Spin–orbit coupling may invert these bands, which would make these masses false."], "on_the_method": {"known_error": "Spin–orbit coupling takes much of this crystal's gap, so these masses can be far off, which our tests don't cover."}}, "run_times": {"this_property": ["r²SCAN+rVV10 single point with band energies, 5 runs (6 atoms, 147 k-points): from 6 s (bands at 1 k-point) to 17 s (bands at 104 k-points) on 4 vCPUs (Intel Xeon), summing to 58 s.", "r²SCAN+rVV10 single point with band energies, 2 runs (6 atoms, 147 k-points, bands at 320 k-points): 8 to 11 s each on 16 vCPUs (Intel Xeon).", "BoltzTraP2, band interpolation and Boltzmann transport (6 atoms, 3 bands, 228 irreducible k-points): 22 s on 4 vCPUs (AMD EPYC).", "Together these used 10 vCPU-minutes."]}}